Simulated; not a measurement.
{"material": "amorphous SiO₂/largely crystalline HfO₂ with an oxide layer of 50% Mo and 50% Y", "family": "dipole layers between amorphous silica and largely crystalline hafnia", "design": {"dopant": "Y", "codopant": "Mo", "share": 50}, "added_cations_1e14_per_cm2": {"Mo": 3.63, "Y": 3.63}, "method": "Learned potentials made this structure. NEP89 quenched the two films, and PET-MAD relaxed them, and then, with every mass set to 25 u, melted the middle of the stack at 5000 K, held it at 3200 K for 4.5 ps, cooled it to 1400 K in 9 ps and then to 100 K, and relaxed it. r²SCAN at 500 eV (PAW, Γ point, dipole correction) then relaxed it for up to 12 steps, towards 0.12 eV/Å. Atoms tagged 0 stayed where the potentials put them, and those tagged 2 moved as one body. The undoped stacks' and crystalline oxides' values were calculated beforehand in the DFT code, with the same PAW files. A threshold shift is the vacuum step of a blank, which is the same stack with a layer of HfO₂, less this stack's.", "check_against_measurements": "This method missed its check: for six elements, differences between mean shifts were 0.32 V off, where 0.25 was allowed and predicting no change gives 0.44. That supports a large change's direction, and not its size. The other quantities are unchecked. No measured shift was compared for Mo. Measured with Y alone, in other stacks: −0.14 V for 0.1 nm of its oxide, and −0.22 V for 0.7 nm (Zheng et al., IEEE Transactions on Electron Devices, 2022).", "limits": "There is no silicon channel, gate metal or fixed charge, and the layer was put at the interface by hand. The potentials have no explicit long-range electrostatics. PET-MAD's energies favour large dipoles more than r²SCAN's do, so it probably exaggerates differences between layers. The slab's free faces can set its gap. The melt's height is fixed by an assumed volume for each oxide, which the added thickness mostly repeats.", "note": "This is one small glass. Its step scatters from glass to glass by 0.6 to 1.2 V, depending on the layer, so only the mean of many is a prediction. A state's shares are as the DFT code divides it among the atoms, and another division would give other shares.", "zero_of_the_shifts": "The blank only adds HfO₂ to HfO₂, which should shift nothing, yet its vacuum step lies 0.26 ± 0.05 V from that of the stack with no layer, for an unknown cause. So the zero of these shifts is unsure by about that much, and those from the blank were mostly more negative than the measured ones. This layer's mean shift is negative from the blank and positive from the stack with no layer, so the calculation doesn't show which way it moves a threshold.", "threshold_shift_of_all_cells_V": {"mean": -0.226, "standard_error": 0.074, "cells": 128, "mean_from_the_stack_with_no_layer": 0.039}, "r2SCAN": {"vacuum_step_hafnia_less_silica_eV": -0.248, "slab_gap_eV": 2.978, "highest_filled_state_shares": {"O": 0.96, "Si": 0.0, "Hf": 0.04, "Mo": 0.0, "Y": 0.0}, "lowest_empty_state_shares": {"O": 0.37, "Si": 0.0, "Hf": 0.03, "Mo": 0.57, "Y": 0.02}, "threshold_shift_V": -1.341, "largest_force_left_eV_per_angstrom": 0.539, "dopants": {"Mo": {"effective_coordination_number": 3.92, "oxygen_bond_angstrom": 1.785, "share_of_its_oxygens_on_Si": 0.0, "share_of_its_oxygens_on_Hf": 0.47}, "Y": {"effective_coordination_number": 6.15, "oxygen_bond_angstrom": 2.286, "share_of_its_oxygens_on_Si": 0.0, "share_of_its_oxygens_on_Hf": 0.76}}, "Si_O_Si_bridges": 48, "oxygens_on_one_Si": 0, "O_O_bonds": 0}, "structure_from_the_learned_potentials": {"cell_angstrom": [10.5, 10.5, 30.0], "elements": "O Si O O Si O O O O O O O Si Si O O Si Si O O Si O O O O O O Si Si O Si Si O Si Si Si O Si O O O Si Si O O O O O Si Si O O Si Si O O O O O O Si O O O O Si O O O O Si O O O O Hf O O Hf O O O O O O O Hf O O O O O O Hf O O O O Hf O O O Hf Hf O O Hf Hf O O O O O O O O Hf O Hf O Hf Hf O Hf O Hf O Hf O Hf Hf O Hf O O Hf O Hf Hf O O Hf O Hf O O O O O Mo O Y O O Mo O O O O Y O O O O Mo Y Y Mo O O", "tags": "11101010001001110000010010011111101100010101111100010010000101001011001012222211221111222121212211221211112221111112122212222121211121212221121111111111111111111111111111", "positions_angstrom": [[2.479, 5.388, 10.238], [1.922, 8.115, 11.907], [10.239, 1.9, 11.003], [10.174, 3.996, 5.205], [6.01, 1.619, 11.752], [6.128, 1.006, 5.683], [5.668, 1.55, 10.164], [4.032, 7.667, 8.306], [0.287, 7.834, 7.521], [8.171, 8.088, 7.87], [5.286, 0.267, 12.342], [9.475, 1.37, 5.596], [5.433, 10.312, 6.577], [3.196, 4.128, 9.488], [9.816, 8.399, 9.839], [8.889, 10.138, 11.482], [9.619, 8.668, 8.271], [2.504, 10.096, 6.839], [2.319, 4.42, 5.583], [2.261, 8.677, 6.037], [0.765, 8.012, 5.976], [6.835, 7.058, 9.904], [1.303, 0.606, 6.466], [10.314, 9.224, 5.366], [3.262, 8.875, 12.562], [5.412, 8.695, 6.26], [7.575, 3.194, 5.507], [2.271, 5.218, 11.858], [4.701, 9.33, 11.853], [4.669, 4.119, 10.212], [6.848, 7.06, 11.515], [8.778, 1.153, 10.956], [10.237, 4.159, 9.789], [4.936, 7.294, 7.002], [5.09, 4.434, 11.764], [0.697, 3.184, 10.657], [6.409, 2.52, 7.809], [6.594, 1.3, 8.87], [6.242, 6.45, 7.449], [2.112, 2.901, 9.824], [8.523, 5.543, 8.429], [9.496, 8.661, 11.404], [10.264, 0.127, 6.25], [8.117, 1.188, 9.456], [1.19, 3.995, 12.001], [8.42, 2.137, 15.686], [8.369, 7.562, 11.932], [5.765, 8.115, 12.199], [9.132, 2.937, 5.913], [0.816, 5.0, 5.837], [6.099, 10.469, 8.06], [2.22, 8.092, 10.314], [6.217, 2.586, 6.184], [9.75, 4.507, 8.303], [1.788, 6.609, 12.478], [9.269, 3.171, 7.518], [0.504, 5.069, 7.435], [4.152, 6.164, 6.126], [0.719, 6.55, 5.273], [4.455, 9.375, 10.26], [3.755, 4.588, 6.356], [3.738, 4.936, 12.522], [2.544, 9.824, 8.431], [3.454, 4.271, 7.92], [0.432, 8.695, 12.173], [7.463, 6.754, 8.442], [5.475, 2.998, 12.401], [7.625, 1.744, 11.944], [3.888, 0.28, 6.436], [4.923, 3.544, 5.858], [3.315, 8.714, 9.309], [9.679, 10.195, 7.713], [1.369, 7.714, 20.601], [2.731, 2.528, 22.775], [0.005, 2.519, 22.97], [4.135, 7.769, 23.265], [2.763, 0.771, 24.726], [8.014, 0.771, 24.726], [10.384, 4.24, 19.466], [10.27, 0.557, 17.186], [10.499, 6.016, 22.974], [8.009, 4.27, 24.741], [3.548, 0.672, 17.343], [6.673, 0.741, 20.924], [1.26, 9.744, 18.871], [6.506, 6.546, 15.766], [9.382, 4.266, 23.265], [2.759, 4.268, 24.736], [0.324, 0.764, 24.785], [4.005, 6.006, 19.272], [2.722, 6.014, 22.778], [6.004, 4.264, 17.398], [7.972, 6.014, 22.78], [7.801, 6.084, 20.694], [7.981, 2.53, 22.78], [0.005, 9.514, 22.966], [8.931, 2.604, 18.886], [3.85, 7.764, 21.15], [1.472, 2.519, 24.358], [8.011, 7.767, 24.731], [8.445, 4.6, 16.794], [5.57, 7.774, 24.795], [7.689, 9.468, 20.632], [2.76, 9.197, 17.431], [10.081, 0.149, 14.366], [9.136, 4.185, 21.125], [4.135, 4.27, 23.265], [6.723, 2.522, 24.362], [5.251, 9.519, 22.973], [3.768, 2.73, 19.058], [9.187, 0.963, 21.058], [1.288, 0.808, 20.822], [4.36, 7.942, 17.333], [3.854, 4.223, 21.129], [9.094, 5.807, 19.147], [0.32, 7.767, 24.79], [5.121, 4.29, 19.274], [5.575, 0.77, 24.788], [9.387, 7.765, 23.262], [5.568, 4.27, 24.794], [5.101, 7.808, 19.433], [4.14, 0.772, 23.261], [2.759, 7.767, 24.732], [6.719, 6.019, 24.365], [5.256, 2.523, 22.972], [7.725, 2.482, 20.705], [5.248, 6.022, 22.979], [2.359, 9.511, 20.73], [2.729, 9.518, 22.777], [2.499, 5.991, 20.627], [7.37, 2.83, 17.33], [6.588, 4.401, 20.681], [1.471, 9.514, 24.357], [1.076, 2.552, 18.878], [7.981, 9.517, 22.778], [2.51, 2.526, 20.686], [0.317, 4.266, 24.791], [9.392, 0.766, 23.26], [6.721, 9.519, 24.359], [3.799, 0.819, 21.103], [5.796, 9.786, 14.896], [1.467, 6.014, 24.362], [6.547, 7.692, 20.918], [10.348, 0.746, 19.33], [1.234, 5.663, 18.785], [8.695, 7.394, 17.128], [1.305, 4.247, 20.904], [9.09, 7.734, 21.09], [1.397, 7.709, 17.208], [7.538, 6.108, 17.133], [6.043, 1.237, 16.875], [10.326, 7.755, 18.95], [9.111, 9.632, 19.218], [6.585, 6.372, 18.76], [4.782, 0.482, 15.735], [2.87, 6.602, 15.218], [3.091, 4.631, 17.06], [6.41, 2.494, 19.122], [4.205, 1.793, 14.819], [4.729, 7.781, 15.18], [3.716, 9.385, 19.255], [0.973, 2.377, 15.49], [3.367, 9.573, 15.519], [6.284, 5.564, 11.944], [10.038, 1.314, 15.592], [5.123, 0.732, 19.278], [2.462, 2.595, 17.12], [1.95, 5.959, 16.608], [6.328, 9.402, 19.076], [0.599, 5.186, 15.969]]}, "structure_after_r2SCAN": {"cell_angstrom": [10.5, 10.5, 30.0], "elements": "O Si O O Si O O O O O O O Si Si O O Si Si O O Si O O O O O O Si Si O Si Si O Si Si Si O Si O O O Si Si O O O O O Si Si O O Si Si O O O O O O Si O O O O Si O O O O Si O O O O Hf O O Hf O O O O O O O Hf O O O O O O Hf O O O O Hf O O O Hf Hf O O Hf Hf O O O O O O O O Hf O Hf O Hf Hf O Hf O Hf O Hf O Hf Hf O Hf O O Hf O Hf Hf O O Hf O Hf O O O O O Mo O Y O O Mo O O O O Y O O O O Mo Y Y Mo O O", "tags": "11101010001001110000010010011111101100010101111100010010000101001011001012222211221111222121212211221211112221111112122212222121211121212221121111111111111111111111111111", "positions_angstrom": [[2.532, 5.408, 10.265], [1.911, 8.146, 11.862], [10.246, 1.92, 10.992], [10.174, 3.996, 5.205], [6.031, 1.574, 11.774], [6.128, 1.006, 5.683], [5.688, 1.536, 10.182], [4.032, 7.667, 8.306], [0.287, 7.834, 7.521], [8.171, 8.088, 7.87], [5.363, 0.204, 12.365], [9.475, 1.37, 5.596], [5.433, 10.312, 6.577], [3.205, 4.129, 9.495], [9.806, 8.376, 9.833], [8.928, 10.143, 11.42], [9.619, 8.668, 8.271], [2.504, 10.096, 6.839], [2.319, 4.42, 5.583], [2.261, 8.677, 6.037], [0.765, 8.012, 5.976], [6.818, 7.016, 9.889], [1.303, 0.606, 6.466], [10.314, 9.224, 5.366], [3.206, 8.948, 12.462], [5.412, 8.695, 6.26], [7.575, 3.194, 5.507], [2.307, 5.224, 11.873], [4.7, 9.307, 11.846], [4.656, 4.076, 10.253], [6.827, 7.022, 11.501], [8.793, 1.161, 10.934], [10.243, 4.182, 9.79], [4.936, 7.294, 7.002], [5.112, 4.384, 11.799], [0.695, 3.207, 10.664], [6.409, 2.52, 7.809], [6.594, 1.3, 8.87], [6.242, 6.45, 7.449], [2.104, 2.926, 9.827], [8.523, 5.543, 8.429], [9.462, 8.634, 11.4], [10.264, 0.127, 6.25], [8.123, 1.212, 9.439], [1.189, 4.042, 11.997], [7.151, 1.097, 15.472], [8.342, 7.534, 11.898], [5.722, 8.061, 12.081], [9.132, 2.937, 5.913], [0.816, 5.0, 5.837], [6.099, 10.469, 8.06], [2.193, 8.056, 10.272], [6.217, 2.586, 6.184], [9.75, 4.507, 8.303], [1.967, 6.653, 12.546], [9.269, 3.171, 7.518], [0.504, 5.069, 7.435], [4.152, 6.164, 6.126], [0.719, 6.55, 5.273], [4.434, 9.404, 10.249], [3.755, 4.588, 6.356], [3.759, 4.91, 12.581], [2.544, 9.824, 8.431], [3.454, 4.271, 7.92], [0.401, 8.621, 12.159], [7.463, 6.754, 8.442], [5.463, 2.94, 12.44], [7.649, 1.73, 11.947], [3.888, 0.28, 6.436], [4.923, 3.544, 5.858], [3.314, 8.713, 9.31], [9.679, 10.195, 7.713], [-0.011, 6.747, 20.349], [1.308, 1.571, 22.512], [-1.418, 1.563, 22.707], [2.712, 6.812, 23.002], [1.34, -0.186, 24.463], [6.592, -0.185, 24.463], [8.994, 3.291, 19.264], [9.309, -0.172, 16.916], [9.076, 5.059, 22.711], [6.586, 3.314, 24.478], [2.123, -0.29, 16.935], [5.259, -0.211, 20.655], [-0.122, 8.743, 18.598], [5.248, 5.576, 15.521], [7.959, 3.31, 23.002], [1.336, 3.311, 24.472], [-1.098, -0.192, 24.522], [2.672, 5.054, 19.05], [1.3, 5.057, 22.515], [4.687, 3.344, 17.148], [6.55, 5.057, 22.517], [6.387, 5.143, 20.423], [6.559, 1.573, 22.516], [-1.417, 8.558, 22.703], [7.557, 1.627, 18.634], [2.456, 6.838, 20.878], [0.05, 1.562, 24.094], [6.589, 6.81, 24.468], [7.136, 3.602, 16.572], [4.148, 6.817, 24.532], [6.316, 8.528, 20.356], [1.387, 8.194, 17.122], [8.726, -0.996, 14.196], [7.712, 3.224, 20.866], [2.712, 3.314, 23.002], [5.301, 1.565, 24.099], [3.829, 8.562, 22.71], [2.351, 1.665, 18.791], [7.768, -0.021, 20.785], [-0.121, -0.184, 20.575], [2.984, 6.934, 17.078], [2.446, 3.232, 20.838], [7.73, 4.858, 18.891], [-1.102, 6.811, 24.527], [3.66, 3.266, 18.938], [4.152, -0.186, 24.524], [7.964, 6.808, 22.999], [4.145, 3.314, 24.531], [3.731, 6.864, 19.165], [2.718, -0.185, 22.998], [1.337, 6.81, 24.469], [5.296, 5.063, 24.102], [3.833, 1.566, 22.709], [6.314, 1.527, 20.434], [3.826, 5.065, 22.716], [0.992, 8.537, 20.458], [1.307, 8.561, 22.514], [1.128, 5.03, 20.389], [6.016, 1.881, 17.071], [5.175, 3.472, 20.318], [0.049, 8.558, 24.094], [-0.308, 1.628, 18.723], [6.559, 8.561, 22.515], [1.103, 1.561, 20.442], [-1.105, 3.309, 24.528], [7.969, -0.19, 22.997], [5.299, 8.562, 24.096], [2.39, -0.157, 20.838], [4.542, 8.687, 14.811], [0.045, 5.058, 24.098], [5.146, 6.748, 20.671], [8.982, -0.224, 19.086], [-0.093, 4.689, 18.595], [7.495, 6.398, 16.8], [-0.108, 3.305, 20.713], [7.688, 6.802, 20.796], [0.097, 6.64, 16.956], [6.284, 5.16, 16.889], [4.641, 0.333, 16.559], [8.971, 6.805, 18.702], [7.734, 8.696, 18.89], [5.299, 5.543, 18.442], [3.468, -0.547, 15.43], [1.585, 5.381, 15.089], [1.818, 3.514, 17.023], [5.02, 1.523, 18.83], [3.068, 0.618, 14.288], [3.404, 6.708, 14.949], [2.338, 8.436, 18.943], [-0.333, 1.352, 14.925], [2.04, 8.495, 15.197], [6.303, 5.507, 11.925], [8.771, 0.317, 15.271], [3.724, -0.229, 19.02], [0.897, 1.539, 16.883], [0.678, 4.842, 16.524], [4.962, 8.459, 18.809], [-0.632, 3.91, 15.977]]}, "run_times": ["melt and quench of 2 cells with the learned potential PET-MAD, 64 runs (170 atoms): 2,051 to 5,493 s each on 4 vCPUs (AMD EPYC, Intel Xeon).", "r²SCAN relaxation, 128 runs (170 atoms): 131 to 1,350 s each on 16 vCPUs (AMD EPYC, Intel Xeon).", "HSE06 single point, 4 runs (170 atoms): 487 to 845 s each on 16 vCPUs (AMD EPYC, Intel Xeon)."]}